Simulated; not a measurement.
{"material": "amorphous Ta₅₁Hf₄₉ oxide", "family": "optical oxide films and glasses", "design": {"base": "Ta", "second": "Hf", "second_percent": 49, "third": null, "third_percent": 0, "fourth": null, "fourth_percent": 0}, "nominal_atomic_percent": {"Hf": 15.05, "O": 69.28, "Ta": 15.67}, "method": "One cell of this glass, which learned potentials quenched from the melt and DFT then relaxed. One cell's values scatter about the glass's. Springs kept the hot anions from pairing. So fast a quench leaves more disorder than a real glass has, and the composition may really crystallise or unmix. VASP then calculated the cells in r²SCAN+rVV10 at one k-point, without spin. A cell counts as relaxed if no force is over 0.15 eV/Å. A learned potential proposes how the ions follow a strain or a field, and directions in which it slides are pinned. That can leave one cell's modulus a fifth too high. The moduli are Voigt's averages, an upper bound. Neighbours are counted within 1.32 times the cation's usual distance to its three nearest anions, and their means are over the cations. The mean bond length averages each kind of bond's median. The formation energy is from the elements' crystals and molecules, whose runs had their own cutoff and k-meshes, with no correction. The electrons' responses are plain r²SCAN's. The spectrum is of independent electrons on a finer mesh, with the empty bands raised by HSE06's shift. Tauc's line is fitted where α is 30,000 to 200,000 per cm, and no gap is given where it ends well below the cells' lowest transitions. The index is at 633 nm, from ε∞ in a finite field, with that spectrum's dispersion.", "check_against_measurements": {"summary": "Against measurements on dense films and bulk glasses of oxides and oxynitrides, this method's mean error, and its root-mean-square error in a change, were: density 1% low and 5% (45 cases); Young's modulus 18% low and 21% (29 cases); index 1% high and 3% (34 cases); dielectric constant κ 3% low and 37% (76 cases); Tauc gap 13% low and 23% (31 cases, and 1 with no value). Over amorphous materials of all sorts, they were 1% high and 2% for 50 bond lengths, and 1% high and 13% for 53 coordination numbers. No formation energy or thermal conductivity was compared.", "properties": {"density": {"bar": "met", "least_change_taken_as_resolved": "12%"}, "Young's modulus": {"bar": "missed, with an error in a change of 21% (23% among films), against a bar of 11% and 64% for predicting no change", "least_change_taken_as_resolved": "26%"}, "refractive index": {"bar": "missed, with an error in a change of 4.1% among films, against a bar of 3.5% and 19% for predicting no change", "least_change_taken_as_resolved": "7%"}, "dielectric constant κ": {"bar": "missed, with an error in a change of 37% (45% among films), against a bar of 15% and 90% for predicting no change", "least_change_taken_as_resolved": "57%"}, "Tauc gap": {"bar": "missed, with an error in a change of 23%, against a bar of 9% and 39% for predicting no change", "least_change_taken_as_resolved": "26%"}, "mean bond length": {"bar": "missed, with an error in a change of 2.7% among films, against a bar of 2% and 22% for predicting no change", "least_change_taken_as_resolved": "4%"}, "mean coordination number": {"bar": "missed, with an error in a change of 13% (15% among films), against a bar of 10% and 69% for predicting no change", "least_change_taken_as_resolved": "17%"}}}, "atoms_in_the_cell": {"Hf": 15, "O": 70, "Ta": 16}, "density_g_per_cm3": 8.307, "youngs_modulus_gpa": 111.652, "mean_coordination": 5.903, "mean_bond_length_angstrom": 2.034, "formation_energy_ev_per_atom": -3.335, "static_dielectric_constant": 16.886, "refractive_index": 2.082, "tauc_gap_ev": 4.886, "bulk_modulus_gpa": 66.829, "shear_modulus_gpa": 45.701, "electronic_dielectric_constant": 4.185, "hse06_gap_between_levels_at_gamma_ev": 4.858, "failures": [], "structure_from_the_learned_potential": {"cubic_cell_side_angstrom": 11.1, "positions_angstrom": {"Hf": [[4.553, 4.585, 0.379], [9.188, 6.859, 4.965], [7.068, 9.193, 5.162], [6.769, 9.496, 8.866], [3.602, 5.836, 6.498], [0.071, 5.177, 9.127], [10.602, 2.205, 9.573], [3.737, 5.282, 3.213], [3.45, 8.367, 4.368], [9.554, 9.458, 2.614], [9.688, 3.697, 6.081], [6.82, 1.03, 6.75], [3.19, 2.77, 8.873], [0.877, 8.063, 7.126], [5.955, 10.23, 1.257]], "O": [[7.652, 6.269, 0.714], [4.604, 3.366, 2.716], [3.918, 6.65, 0.18], [0.922, 3.059, 2.702], [0.251, 5.473, 1.828], [0.025, 1.099, 7.863], [5.436, 1.882, 5.635], [2.631, 1.542, 7.135], [3.621, 2.787, 11.036], [2.212, 9.893, 7.895], [10.491, 7.007, 6.479], [4.434, 6.468, 4.774], [4.014, 10.061, 0.354], [8.368, 2.153, 6.106], [7.277, 0.753, 8.722], [9.041, 8.895, 4.494], [3.185, 3.9, 7.107], [3.843, 7.165, 8.042], [4.91, 10.396, 8.823], [2.737, 8.471, 10.166], [1.558, 6.149, 8.045], [7.884, 5.188, 9.065], [6.108, 0.994, 0.31], [6.993, 9.64, 10.798], [0.715, 2.108, 0.145], [6.558, 10.114, 6.862], [1.287, 8.243, 1.084], [10.064, 3.775, 8.032], [0.247, 8.565, 9.084], [3.17, 1.69, 4.286], [0.988, 1.074, 5.123], [6.463, 3.888, 10.991], [2.318, 7.45, 5.823], [7.495, 6.672, 3.693], [8.476, 2.649, 10.137], [10.293, 4.043, 10.582], [2.504, 0.949, 1.964], [0.6, 3.529, 5.94], [5.403, 5.688, 2.054], [2.848, 4.446, 4.778], [1.262, 3.497, 9.155], [3.785, 4.832, 9.573], [5.175, 8.319, 1.718], [8.954, 4.044, 1.654], [8.413, 5.253, 6.26], [3.006, 7.122, 2.724], [0.067, 9.741, 6.39], [5.566, 5.375, 7.03], [7.448, 9.043, 2.325], [2.913, 9.587, 2.727], [5.284, 8.989, 4.513], [9.838, 6.349, 10.489], [5.258, 2.437, 8.767], [0.239, 10.424, 3.086], [8.811, 0.328, 2.512], [10.115, 5.122, 4.342], [2.628, 0.887, 9.652], [10.26, 0.238, 10.147], [10.07, 7.465, 2.604], [8.745, 9.362, 8.57], [7.573, 0.098, 4.966], [9.843, 2.652, 4.088], [6.988, 2.485, 3.432], [2.789, 4.533, 1.509], [1.249, 6.166, 10.56], [2.517, 10.123, 5.114], [9.836, 8.867, 0.553], [5.39, 0.303, 2.877], [6.531, 7.551, 8.648], [7.606, 7.568, 6.237]], "Ta": [[3.226, 8.36, 1.103], [2.097, 2.595, 1.198], [2.913, 6.574, 9.553], [3.26, 10.286, 9.502], [8.396, 1.456, 3.908], [1.894, 0.002, 3.572], [5.074, 1.887, 3.746], [6.746, 7.102, 2.084], [8.448, 4.665, 10.84], [10.952, 7.049, 0.875], [10.008, 9.554, 9.872], [7.122, 6.135, 7.558], [2.255, 2.822, 5.685], [10.447, 4.115, 2.769], [6.619, 2.044, 10.028], [1.147, 0.104, 6.799]]}}, "structure_relaxed_by_dft": {"cubic_cell_side_angstrom": 11.019, "positions_angstrom": {"Hf": [[4.553, 4.551, 0.392], [9.148, 6.813, 5.064], [7.02, 9.13, 5.123], [6.734, 9.403, 8.704], [3.473, 5.806, 6.494], [0.022, 5.166, 8.947], [10.523, 2.182, 9.483], [3.691, 5.253, 3.199], [3.402, 8.316, 4.387], [9.551, 9.371, 2.661], [9.556, 3.656, 6.02], [6.611, 1.085, 6.732], [3.168, 2.752, 8.777], [0.82, 8.02, 7.222], [6.102, 10.128, 1.177]], "O": [[7.647, 6.199, 0.792], [4.499, 3.31, 2.563], [3.91, 6.598, 0.201], [0.962, 3.01, 2.735], [0.253, 5.421, 1.794], [0.034, 1.043, 7.802], [5.317, 1.943, 5.472], [2.635, 1.484, 7.061], [3.639, 2.765, 10.917], [2.177, 9.773, 7.879], [10.355, 6.801, 6.734], [4.342, 6.419, 4.788], [4.095, 9.99, 0.337], [8.17, 2.182, 6.028], [7.331, 0.759, 8.613], [9.009, 8.829, 4.554], [3.167, 3.839, 7.019], [3.785, 7.202, 7.988], [4.919, 10.395, 8.813], [2.709, 8.423, 10.131], [1.628, 6.04, 7.961], [7.825, 5.121, 8.995], [6.121, 0.935, 0.221], [7.383, 9.63, 10.618], [0.696, 2.13, 0.155], [6.346, 10.071, 6.78], [1.325, 8.162, 1.128], [9.937, 3.686, 7.965], [0.057, 8.561, 9.138], [3.122, 1.67, 4.185], [0.961, 1.074, 5.068], [6.428, 3.846, 10.882], [2.197, 7.428, 5.806], [7.457, 6.67, 3.809], [8.455, 2.628, 10.081], [10.265, 4.05, 10.456], [2.526, 0.914, 1.872], [0.56, 3.493, 5.939], [5.394, 5.619, 2.097], [2.738, 4.427, 4.716], [1.26, 3.469, 9.019], [3.801, 4.793, 9.482], [5.255, 8.253, 1.598], [8.921, 3.943, 1.644], [8.267, 5.202, 6.211], [3.043, 7.096, 2.719], [0.091, 9.592, 6.287], [5.443, 5.344, 7.023], [7.456, 8.96, 2.341], [2.946, 9.536, 2.724], [5.269, 8.86, 4.396], [9.713, 6.319, 10.402], [5.296, 2.345, 8.506], [0.264, 10.37, 3.063], [8.698, 0.297, 2.505], [10.043, 5.094, 4.353], [2.581, 0.895, 9.594], [10.059, 0.247, 10.09], [10.057, 7.391, 2.659], [8.656, 9.336, 8.269], [7.434, 0.121, 4.947], [9.752, 2.617, 4.081], [6.897, 2.507, 3.305], [2.745, 4.543, 1.458], [1.193, 6.162, 10.416], [2.549, 10.106, 5.109], [9.8, 8.792, 0.65], [5.423, 0.234, 2.76], [6.423, 7.462, 8.714], [7.528, 7.561, 6.304]], "Ta": [[3.252, 8.325, 1.111], [2.112, 2.599, 1.176], [2.911, 6.528, 9.504], [3.255, 10.228, 9.47], [8.274, 1.455, 3.88], [1.927, 0.043, 3.526], [5.034, 1.841, 3.597], [6.735, 7.031, 2.158], [8.429, 4.638, 10.78], [10.871, 7.029, 0.853], [9.628, 9.519, 9.856], [7.011, 6.085, 7.54], [2.207, 2.786, 5.614], [10.403, 4.077, 2.771], [6.615, 2.037, 9.887], [1.162, 0.063, 6.726]]}}, "run_times": ["melt and quench on the learned potential PET-MAD-S 1.6 (with VASP's single points, to correct its pressure), 4 runs (101 atoms): 5,577 to 7,570 s each on 4 vCPUs (AMD EPYC, Intel Xeon).", "r²SCAN+rVV10 relaxation in VASP, 6 runs (101 to 104 atoms): 450 to 1,852 s each on 16 vCPUs (AMD EPYC, Intel Xeon).", "r²SCAN response to a field in VASP, 4 runs (101 to 104 atoms): 1,215 to 2,492 s each on 16 vCPUs (AMD EPYC, Intel Xeon).", "r²SCAN+rVV10 force constants in VASP, 4 runs (101 to 104 atoms): 566 to 776 s each on 16 vCPUs (AMD EPYC).", "r²SCAN+rVV10 elastic constants in VASP, 6 runs (101 to 104 atoms): 996 to 1,447 s each on 16 vCPUs (AMD EPYC, Intel Xeon).", "HSE06 levels in VASP, 4 runs (101 to 104 atoms): 180 to 240 s each on 16 vCPUs (Intel Xeon).", "r²SCAN optical spectrum in VASP, 4 runs (101 to 104 atoms): 741 to 923 s each on 16 vCPUs (AMD EPYC, Intel Xeon).", "melt and quench on the learned potential PET-MAD-S 1.6, 2 runs (104 atoms): 3,476 to 3,808 s each on 4 vCPUs (Intel Xeon)."]}